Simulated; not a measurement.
{"formula": "SrAu3Sn2", "space_group": "C2/m", "property": "Bader charges", "method": {"name": "r²SCAN, with Bader's analysis of the density", "program": "our DFT code", "known_error": "In our tests on over 100 crystals, our DFT code's and VASP's mean charges of an element differed by 0.01 e in the median, and by about 0.3 e at most, in perchlorates, where our DFT code's match a calculation with all the electrons."}, "notes": ["Sites are numbered by element in the order of the structure's list, and are given only where an element's atoms differ by 0.05 e or more.", "A Bader charge is not an oxidation state: in a salt it's usually smaller, and in an alloy it also counts how the atoms share the space.", "Our own script averages the atoms' charges, and gives any maximum of the density on a bond between two like atoms of a non-metal or metalloid to those atoms.", "Electrons between the atoms, as in an electride, count as an atom's unless the density has a maximum there.", "The values leave out spin–orbit coupling."], "caution": "The crystal's structure or ground state is in some doubt; see the notes after the results.", "values": {"mean_charges_e": {"Sr": 1.43, "Au": -0.71, "Sn": 0.36}, "charges_of_unlike_sites_e": {"Au1": -0.68, "Au2": -0.68, "Au3": -0.79, "Sn1": 0.48, "Sn2": 0.23}, "mean_basin_volumes_Å3": {"Sr": 18.8, "Au": 24.6, "Sn": 23.1}}, "structure": {"cell": {"a": 17.139, "b": 4.844, "c": 6.869, "beta": 103}, "sites": [["Sr", "4i", 0.1195, 0, 0.1648], ["Au", "4i", 0.0658, 0, 0.6747], ["Au", "4i", 0.3025, 0, 0.0715], ["Au", "4i", 0.3627, 0, 0.4932], ["Sn", "4i", 0.2297, 0, 0.6774], ["Sn", "4i", 0.4856, 0, 0.2239]], "relaxed_in": "r²SCAN", "starting_structure": "a calculated one from the Alexandria database"}, "ground_state": {"method": "r²SCAN", "program": "our DFT code", "energy_above_hull_meV_per_atom": 36, "magnetic_order": "none"}, "notes_on_the_results": {"notes": ["The remaining notes are on the crystal's structure and ground state.", "The crystal lies 36 meV per atom above another structure of this formula, one built by analogy with a form of BaAu₃Sn₂, in space group C2/m too but with its atoms arranged differently."]}, "run_times": {"this_property": ["Our DFT code, r²SCAN single point with Bader charges (12 atoms, 336 k-points): 21 s on 16 vCPUs (AMD EPYC)."]}}